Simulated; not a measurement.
{"formula": "BaSnS2", "space_group": "P2_1/c", "property": "an insulator's optical gap, which is its quasiparticle gap less the exciton's binding", "method": {"name": "G₀W₀ with the Wannier–Mott model, starting from the crystal as relaxed in r²SCAN+rVV10", "program": "dft", "as_run": ["Optical gap by G₀W₀, with the Wannier–Mott model in place of the Bethe–Salpeter equation, in the DFT code, from r²SCAN's states on its structure from r²SCAN+rVV10. Spin–orbit coupling, phonons and the ions' screening are left out."], "by_quantity": ["optical gap: G₀W₀ and the Wannier–Mott model, for the lowest exciton, which may be dark or indirect; estimated for the indirect exciton, with the direct one at 2.80 eV, and with the binding by the Wannier–Mott model"], "in_general": "The lowest singlet exciton's binding energy is taken off G₀W₀'s gap from r²SCAN, which copper can make 1 eV too low. Spin–orbit coupling, phonons and the ions' screening are left out. The result missed 45 measured optical gaps above 3 eV by 0.4 eV on average, against HSE06's 0.8. It was 0.3 eV too high in d⁰ and f⁰ oxides under 5 eV, probably partly because our basis is incomplete, and averaged 0.3 too low above 5 eV. The DFT code calculates the quasiparticle levels and solves the equation. Our own scripts extrapolate both in k-points and basis, subtract the binding from the gap, and use the Wannier–Mott formula for an exciton that is too wide.", "caveats": ["No parameter was fitted to measurement, but r²SCAN is G₀W₀'s usual start here because it came nearest to measured gaps in tests, which may have included this crystal."]}, "notes": ["Optical gap by G₀W₀, with the Wannier–Mott model in place of the Bethe–Salpeter equation, in the DFT code, from r²SCAN's states on its structure from r²SCAN+rVV10. Spin–orbit coupling, phonons and the ions' screening are left out."], "caution": "Some of these results are doubtful; see the notes after them.", "values": {"optical_gap_by_G₀W₀_and_the_Wannier–Mott_model_in_eV": "2.65 (estimated for the indirect exciton, with the direct one at 2.80 eV, and with the binding by the Wannier–Mott model)", "energy_of_the_lowest_direct_exciton_by_G₀W₀_and_the_Wannier–Mott_model_in_eV": 2.8, "excess_of_the_least_direct_gap_over_the_band_gap_by_G₀W₀_before_the_exciton_in_eV": 0.14, "binding_energy_of_the_exciton_that_the_optical_gap_counts_in_eV": "0.15 (by the Wannier–Mott model)", "band_gap_by_G₀W₀_before_the_exciton_in_eV": 2.8, "is_found_to_have_a_dark_or_weak_lowest_exciton_with_no_bright_line_within_0.4_eV_(counted_as_no_if_its_brightness_isn't_calculated)": false}, "structure": {"cell": {"a": 6.102, "b": 12.155, "c": 6.262, "beta": 97.26}, "sites": [["Ba", "4e", 0.063, 0.1188, 0.2594], ["Sn", "4e", 0.4527, 0.6317, 0.6979], ["S", "4e", 0.1311, 0.125, 0.7669], ["S", "4e", 0.4221, 0.6605, 0.1061]], "relaxed_in": "r²SCAN+rVV10", "starting_structure": "a measured one from the Crystallography Open Database"}, "notes_on_the_results": {"notes": ["Band gap by G₀W₀: 2.80 eV, indirect, from a point near k = (0.46, 0, −0.36) to the zone-boundary point k = (0.5, 0, 0). The least direct gap is 2.95 eV, at the zone-boundary point k = (0.5, 0, 0). Here k is in the reciprocal axes of the conventional cell.", "The exciton is too wide for the equation's k-meshes, so its binding there isn't settled. The Wannier–Mott model stands in, with r²SCAN's masses and an electronic permittivity of 6.49 by perturbation theory. It gives a binding energy of 0.15 eV. The exciton's brightness isn't calculated.", "Optical gap: 2.65 eV, with a numerical error of about 0.10 eV. That is an estimate of the indirect exciton's energy. Only the direct exciton is calculated, which lies at 2.80 eV, and the indirect one is taken to be bound as strongly. Light makes an indirect exciton only with a phonon, so absorption begins weakly.", "Spin–orbit coupling changes r²SCAN's gap by under 0.02 eV, which isn't included."], "on_the_method": {"caveats": ["The exciton is too wide for the equation's k-meshes, so its binding there isn't settled. The Wannier–Mott model stands in, with r²SCAN's masses and an electronic permittivity of 6.49 by perturbation theory. It gives a binding energy of 0.15 eV.", "Optical gap: 2.65 eV, with a numerical error of about 0.10 eV. That is an estimate of the indirect exciton's energy."], "uncertainty_of_the_calculation": {"optical gap": "0.1 eV"}}}, "run_times": {"this_calculation": ["G₀W₀@r²SCAN quasiparticle energies with their ground state, 3 runs (16 atoms): from 20 s (8 k-points, 1,118 bands, 100 eV screening cutoff) to 2.2 min (16 k-points, 1,118 bands, 100 eV screening cutoff) on 16 vCPUs, summing to 3.0 min.", "G₀W₀@r²SCAN quasiparticle energies with their ground state, 2 runs (16 atoms, 2 k-points): 20 s (1,118 bands, 100 eV screening cutoff) and 34 s (1,214 bands, 105 eV screening cutoff) on 4 vCPUs (AMD EPYC).", "G₀W₀@r²SCAN quasiparticle energies with their ground state (16 atoms, 2 k-points, 4,474 bands, 260 eV screening cutoff): 89 s on 60 vCPUs (AMD EPYC).", "r²SCAN+rVV10 single point with band energies (16 atoms, 20 k-points, bands at 6 k-points): 9 s on 4 vCPUs (AMD EPYC).", "r²SCAN single point (16 atoms, 20 k-points): 9 s on 4 vCPUs (AMD EPYC).", "r²SCAN single point (16 atoms, 84 k-points): 9 s on 16 vCPUs (AMD EPYC).", "r²SCAN single point with band energies, 6 runs (16 atoms): from 6 s (84 k-points, bands at 14 k-points) to 15 s (84 k-points, bands at 53 k-points) on 16 vCPUs, summing to 59 s.", "r²SCAN single point with band energies, 2 runs (16 atoms, 20 k-points): 8 s (bands at 2 k-points) and 15 s (bands at 11 k-points) on 4 vCPUs (AMD EPYC).", "r²SCAN DFPT permittivity and Born charges with their ground state (16 atoms, 48 k-points, 256-point k-mesh for the field's response in a reduced basis): 2.8 min on 16 vCPUs (AMD EPYC).", "BSE@r²SCAN singlet and triplet excitons with their ground state and RPA screening, 4 runs (16 atoms, 10 valence and 9 conduction bands, 370 empty bands in the screening, 50 eV screening cutoff): from 30 s (12 k-points) to 13 min (64 k-points) on 16 vCPUs, summing to 15 min.", "r²SCAN+SOC single point with band energies (16 atoms, 20 k-points, with a search for the band edges over many further k-points): 20 s on 16 vCPUs (AMD EPYC).", "Together these used 7.6 vCPU-hours."]}}